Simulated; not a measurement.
{"formula": "MgTi2O4", "space_group": "P1", "property": "electric field gradients and quadrupole couplings", "method": {"name": "r²SCAN+U (U = 1.4 eV on Ti)", "program": "dft", "known_error": "In our tests on 74 crystals, none a known magnet or with a U, 83 quadrupole couplings lay typically 10% from the measured ones, but small ones can be far off, and in four salts with nearly degenerate d orbitals Fe's Mössbauer splittings were mostly 1.6 to 3 times too large."}, "notes": ["The gradients are for atoms at rest. Vzz is the tensor's principal value of largest size. A coupling is the size of eQVzz/h, for the isotope's tabulated quadrupole moment Q (Stone, IAEA, INDC(NDS)-0833, 2021). A site's number counts its element's sites in the structure's order.", "The gradients are those of the magnetic state, whose order, uneven filling of the orbitals or slight distortion can give a site a gradient or an asymmetry that the structure's symmetry forbids. Where it makes a site's atoms differ, the largest is given. An NQR line leaves out the hyperfine field of that order, which would split it.", "The remaining notes are on the crystal's structure and ground state.", "r²SCAN+U can choose the wrong magnetic order, or give one to a crystal that really has none.", "A U can give moments to a compound with one d electron that really has none, as it does the metal SrVO₃, and VO₂, whose ions really pair.", "With a U, an order of the d orbitals can distort a crystal far more than it really does."], "caution": "Some of these results are doubtful; see the notes after them.", "structure": {"cell": {"a": 5.991, "b": 6.038, "c": 14.913, "alpha": 90.61, "beta": 90.02, "gamma": 119.53}, "sites": [["Mg", "1a", 0, 0, 0], ["Mg", "1a", 0.0012, 0.0057, 0.6242], ["Mg", "1a", 0.3319, 0.6663, 0.9587], ["Mg", "1a", 0.6623, 0.3349, 0.2942], ["Mg", "1a", 0.6664, 0.3395, 0.6676], ["Mg", "1a", 0.9983, 0.0063, 0.3778], ["Ti", "1a", 0.1626, 0.8267, 0.1694], ["Ti", "1a", 0.1635, 0.3302, 0.1688], ["Ti", "1a", 0.3259, 0.167, 0.8351], ["Ti", "1a", 0.3303, 0.6734, 0.3362], ["Ti", "1a", 0.3316, 0.6692, 0.7108], ["Ti", "1a", 0.501, 0.5046, 0.5025], ["Ti", "1a", 0.5079, 0.0158, 0.5033], ["Ti", "1a", 0.6629, 0.3311, 0.043], ["Ti", "1a", 0.6651, 0.8348, 0.1678], ["Ti", "1a", 0.8315, 0.1626, 0.8357], ["Ti", "1a", 0.8379, 0.6763, 0.8357], ["Ti", "1a", 0.9935, 0.5035, 0.5033], ["O", "1a", 0.0163, 0.5205, 0.2459], ["O", "1a", 0.1468, 0.8373, 0.9121], ["O", "1a", 0.1633, 0.31, 0.9144], ["O", "1a", 0.1684, 0.3651, 0.4222], ["O", "1a", 0.1896, 0.8309, 0.4201], ["O", "1a", 0.3129, 0.1427, 0.0903], ["O", "1a", 0.3347, 0.6623, 0.0919], ["O", "1a", 0.3367, 0.6827, 0.5812], ["O", "1a", 0.3563, 0.2001, 0.5795], ["O", "1a", 0.4728, 0.509, 0.2492], ["O", "1a", 0.495, 0.98, 0.2477], ["O", "1a", 0.5011, 0.0253, 0.7534], ["O", "1a", 0.5141, 0.4993, 0.7579], ["O", "1a", 0.6414, 0.8156, 0.4231], ["O", "1a", 0.6637, 0.3372, 0.4247], ["O", "1a", 0.6676, 0.3421, 0.9132], ["O", "1a", 0.6875, 0.8616, 0.9127], ["O", "1a", 0.8138, 0.1755, 0.5799], ["O", "1a", 0.8329, 0.6494, 0.5812], ["O", "1a", 0.8344, 0.6856, 0.0853], ["O", "1a", 0.8484, 0.1632, 0.0902], ["O", "1a", 0.9798, 0.4792, 0.7575], ["O", "1a", 0.9957, 0.0005, 0.2445], ["O", "1a", 0.9964, 0.9985, 0.7571]], "relaxed_in": "r²SCAN+U (U = 1.4 eV on Ti)", "starting_structure": "a calculated one from the Materials Project"}, "values": {"sites": {"Mg1": {"Vzz_1e21_V_per_m2": -0.32, "asymmetry": 0.34, "isotope": "25Mg", "quadrupole_coupling_size_MHz": 1.53, "highest_NQR_line_MHz": 0.448}, "Mg2": {"Vzz_1e21_V_per_m2": -0.34, "asymmetry": 0.16, "isotope": "25Mg", "quadrupole_coupling_size_MHz": 1.62, "highest_NQR_line_MHz": 0.483}, "Mg3": {"Vzz_1e21_V_per_m2": -0.33, "asymmetry": 0.86, "isotope": "25Mg", "quadrupole_coupling_size_MHz": 1.57, "highest_NQR_line_MHz": 0.424}, "Mg4": {"Vzz_1e21_V_per_m2": -0.66, "asymmetry": 0.6, "isotope": "25Mg", "quadrupole_coupling_size_MHz": 3.18, "highest_NQR_line_MHz": 0.899}, "Mg5": {"Vzz_1e21_V_per_m2": -0.34, "asymmetry": 0.65, "isotope": "25Mg", "quadrupole_coupling_size_MHz": 1.62, "highest_NQR_line_MHz": 0.452}, "Mg6": {"Vzz_1e21_V_per_m2": 0.32, "asymmetry": 0.16, "isotope": "25Mg", "quadrupole_coupling_size_MHz": 1.54, "highest_NQR_line_MHz": 0.46}, "Ti1": {"Vzz_1e21_V_per_m2": 5.43, "asymmetry": 0.32, "Vzz_axis": "at 21° to its shortest bond (to O)", "isotope": "49Ti", "quadrupole_coupling_size_MHz": 32.4, "highest_NQR_line_MHz": 6.87}, "Ti2": {"Vzz_1e21_V_per_m2": 5.25, "asymmetry": 0.37, "Vzz_axis": "towards a neighbouring O", "isotope": "49Ti", "quadrupole_coupling_size_MHz": 31.4, "highest_NQR_line_MHz": 6.63}, "Ti3": {"Vzz_1e21_V_per_m2": 4.75, "asymmetry": 0.4, "Vzz_axis": "at 26° to its shortest bond (to O)", "isotope": "49Ti", "quadrupole_coupling_size_MHz": 28.4, "highest_NQR_line_MHz": 5.98}, "Ti4": {"Vzz_1e21_V_per_m2": 5.49, "asymmetry": 0.13, "Vzz_axis": "towards a neighbouring O", "isotope": "49Ti", "quadrupole_coupling_size_MHz": 32.8, "highest_NQR_line_MHz": 7.02}, "Ti5": {"Vzz_1e21_V_per_m2": 7.35, "asymmetry": 0.07, "Vzz_axis": "at 55° to its shortest bond (to O)", "isotope": "49Ti", "quadrupole_coupling_size_MHz": 43.9, "highest_NQR_line_MHz": 9.4}, "Ti6": {"Vzz_1e21_V_per_m2": 4.06, "asymmetry": 0.05, "Vzz_axis": "at 13° to its shortest bond (to O)", "isotope": "49Ti", "quadrupole_coupling_size_MHz": 24.2, "highest_NQR_line_MHz": 5.19}, "Ti7": {"Vzz_1e21_V_per_m2": 5.0, "asymmetry": 0.06, "Vzz_axis": "at 14° to its shortest bond (to O)", "isotope": "49Ti", "quadrupole_coupling_size_MHz": 29.9, "highest_NQR_line_MHz": 6.4}, "Ti8": {"Vzz_1e21_V_per_m2": 7.21, "asymmetry": 0.26, "Vzz_axis": "at 53° to its shortest bond (to O)", "isotope": "49Ti", "quadrupole_coupling_size_MHz": 43.1, "highest_NQR_line_MHz": 9.16}, "Ti9": {"Vzz_1e21_V_per_m2": 6.6, "asymmetry": 0.83, "Vzz_axis": "at 38° to its shortest bond (to O)", "isotope": "49Ti", "quadrupole_coupling_size_MHz": 39.4, "highest_NQR_line_MHz": 7.83}, "Ti10": {"Vzz_1e21_V_per_m2": 4.12, "asymmetry": 0.11, "Vzz_axis": "at 15° to its shortest bond (to O)", "isotope": "49Ti", "quadrupole_coupling_size_MHz": 24.6, "highest_NQR_line_MHz": 5.27}, "Ti11": {"Vzz_1e21_V_per_m2": 4.61, "asymmetry": 0.22, "Vzz_axis": "at 22° to its shortest bond (to O)", "isotope": "49Ti", "quadrupole_coupling_size_MHz": 27.6, "highest_NQR_line_MHz": 5.87}, "Ti12": {"Vzz_1e21_V_per_m2": 3.24, "asymmetry": 0.26, "Vzz_axis": "at 19° to its shortest bond (to O)", "isotope": "49Ti", "quadrupole_coupling_size_MHz": 19.3, "highest_NQR_line_MHz": 4.12}, "O1": {"Vzz_1e21_V_per_m2": -1.86, "asymmetry": 0.4, "isotope": "17O", "quadrupole_coupling_size_MHz": 1.15, "highest_NQR_line_MHz": 0.335}, "O2": {"Vzz_1e21_V_per_m2": 1.11, "asymmetry": 0.37, "isotope": "17O", "quadrupole_coupling_size_MHz": 0.685, "highest_NQR_line_MHz": 0.2}, "O3": {"Vzz_1e21_V_per_m2": 1.2, "asymmetry": 0.47, "isotope": "17O", "quadrupole_coupling_size_MHz": 0.741, "highest_NQR_line_MHz": 0.213}, "O4": {"Vzz_1e21_V_per_m2": -1.2, "asymmetry": 0.83, "isotope": "17O", "quadrupole_coupling_size_MHz": 0.74, "highest_NQR_line_MHz": 0.201}, "O5": {"Vzz_1e21_V_per_m2": 0.77, "asymmetry": 0.9, "isotope": "17O", "quadrupole_coupling_size_MHz": 0.478, "highest_NQR_line_MHz": 0.129}, "O6": {"Vzz_1e21_V_per_m2": 1.48, "asymmetry": 0.27, "isotope": "17O", "quadrupole_coupling_size_MHz": 0.915, "highest_NQR_line_MHz": 0.271}, "O7": {"Vzz_1e21_V_per_m2": 0.48, "asymmetry": 0.73, "isotope": "17O", "quadrupole_coupling_size_MHz": 0.295, "highest_NQR_line_MHz": 0.082}, "O8": {"Vzz_1e21_V_per_m2": -1.29, "asymmetry": 0.96, "isotope": "17O", "quadrupole_coupling_size_MHz": 0.801, "highest_NQR_line_MHz": 0.213}, "O9": {"Vzz_1e21_V_per_m2": 1.09, "asymmetry": 0.88, "isotope": "17O", "quadrupole_coupling_size_MHz": 0.673, "highest_NQR_line_MHz": 0.182}, "O10": {"Vzz_1e21_V_per_m2": -0.61, "asymmetry": 0.31, "isotope": "17O", "quadrupole_coupling_size_MHz": 0.38, "highest_NQR_line_MHz": 0.112}, "O11": {"Vzz_1e21_V_per_m2": -0.72, "asymmetry": 0.81, "isotope": "17O", "quadrupole_coupling_size_MHz": 0.446, "highest_NQR_line_MHz": 0.122}, "O12": {"Vzz_1e21_V_per_m2": 1.63, "asymmetry": 0.69, "isotope": "17O", "quadrupole_coupling_size_MHz": 1.01, "highest_NQR_line_MHz": 0.282}, "O13": {"Vzz_1e21_V_per_m2": -1.62, "asymmetry": 0.64, "isotope": "17O", "quadrupole_coupling_size_MHz": 1.0, "highest_NQR_line_MHz": 0.282}, "O14": {"Vzz_1e21_V_per_m2": -1.81, "asymmetry": 0.35, "isotope": "17O", "quadrupole_coupling_size_MHz": 1.12, "highest_NQR_line_MHz": 0.328}, "O15": {"Vzz_1e21_V_per_m2": 0.34, "asymmetry": 0.52, "isotope": "17O", "quadrupole_coupling_size_MHz": 0.21, "highest_NQR_line_MHz": 0.06}, "O16": {"Vzz_1e21_V_per_m2": 1.25, "asymmetry": 0.98, "isotope": "17O", "quadrupole_coupling_size_MHz": 0.776, "highest_NQR_line_MHz": 0.206}, "O17": {"Vzz_1e21_V_per_m2": 1.17, "asymmetry": 0.49, "isotope": "17O", "quadrupole_coupling_size_MHz": 0.723, "highest_NQR_line_MHz": 0.208}, "O18": {"Vzz_1e21_V_per_m2": 1.14, "asymmetry": 0.59, "isotope": "17O", "quadrupole_coupling_size_MHz": 0.703, "highest_NQR_line_MHz": 0.199}, "O19": {"Vzz_1e21_V_per_m2": -1.09, "asymmetry": 0.81, "isotope": "17O", "quadrupole_coupling_size_MHz": 0.676, "highest_NQR_line_MHz": 0.185}, "O20": {"Vzz_1e21_V_per_m2": 1.44, "asymmetry": 0.72, "isotope": "17O", "quadrupole_coupling_size_MHz": 0.892, "highest_NQR_line_MHz": 0.247}, "O21": {"Vzz_1e21_V_per_m2": -1.18, "asymmetry": 1.0, "isotope": "17O", "quadrupole_coupling_size_MHz": 0.732, "highest_NQR_line_MHz": 0.194}, "O22": {"Vzz_1e21_V_per_m2": 1.57, "asymmetry": 0.58, "isotope": "17O", "quadrupole_coupling_size_MHz": 0.97, "highest_NQR_line_MHz": 0.275}, "O23": {"Vzz_1e21_V_per_m2": -0.42, "asymmetry": 0.87, "isotope": "17O", "quadrupole_coupling_size_MHz": 0.262, "highest_NQR_line_MHz": 0.071}, "O24": {"Vzz_1e21_V_per_m2": 0.133, "asymmetry": 0.86, "isotope": "17O", "quadrupole_coupling_size_MHz": 0.083, "highest_NQR_line_MHz": 0.022}}}, "ground_state": {"method": "r²SCAN+U", "program": "dft", "energy_above_hull_meV_per_atom": 23, "magnetic_order": "ferrimagnetic", "kind_of_order_is_decided_in_this_method": false}, "notes_on_the_results": {"notes": ["Where the asymmetry is near 1, Vzz's sign and axis say little.", "The remaining notes are on the crystal's structure and ground state.", "The crystal's relaxation began in space group P3m1 with 42 atoms in the primitive cell, and didn't keep that symmetry.", "The crystal lies 23 meV per atom above another structure of this formula, one from the Materials Project in space group P4_1.", "The magnetic order is undecided, since the lowest states are too close to rank with confidence.", "The electrons with a U may settle in several states, and this is the lowest that a search found in this cell."]}, "run_times": {"this_property": ["r²SCAN+U single point with electric field gradients (42 atoms, 96 k-points, spin-polarised): 4.2 min on 16 vCPUs (AMD EPYC)."]}}